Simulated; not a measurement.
{"formula": "Cu2CoSnS4", "space_group": "I-42m", "property": "a calculation that gave no result", "of": "the optical frequencies, with the atoms that move in each", "method": {"name": "lattice dynamics at Γ, starting from the crystal as relaxed in LAK", "program": "VASP 6.6.1", "in_general": "The harmonic frequencies at the zone centre of the primitive cell are calculated in the ground state's own method and magnetic order, for a metal or an insulator. They leave out the longitudinal shift, anharmonicity and the rest of the zone, so they can't show that a crystal is stable. Against 15 or more crystals' measurements, r²SCAN's and HSE06's highest frequency was typically 2 or 3% off, more if soft. Our DFT code gives the force constants, or VASP the forces on displaced atoms, from which our own scripts take them. The scripts impose the crystal's symmetry and the acoustic sum rule, and find the modes."}, "notes": ["Its times may leave out other runs that it had begun."], "structure": {"cell": {"a": 5.476, "c": 10.953}, "sites": [["Cu", "4d", 0, 0.5, 0.25], ["Co", "2a", 0, 0, 0], ["Sn", "2b", 0, 0, 0.5], ["S", "8i", 0.2403, 0.2403, 0.1299]], "relaxed_in": "LAK", "starting_structure": "a measured one from the Crystallography Open Database"}, "notes_on_the_results": {"notes": ["VASP's forces in the displaced cells contradict one another, since two force constants that have to be equal differ by 0.89 eV/Å²."]}, "run_times": {"this_calculation": ["VASP, LAK forces in one displaced cell for Γ phonons, 24 runs (16 atoms, 81 k-points, spin-polarised): 14 to 53 min each on 16 vCPUs, summing to 8.4 h."]}}